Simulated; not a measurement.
{"subject": "A step of wet etching: the Si–C bond of Si(OH)₃–CH₂SiH₃, attacked in water by water, with 6 further water molecules", "context": "The cluster is a free molecule that stands for one site of SiC or SiCO, with no lattice to hold it. The etchant is met in rinses and every aqueous bath. Clusters and etchants are crossed systematically, so this needn't be a workable etch, and one step's rate isn't a film's etch rate.", "cluster_smiles": "O[Si:1](O)(O)[CH2:2][SiH3]", "etchant_smiles": "[OH2:3]", "numbered_atoms": "1 is the centre, 2 leaves it, and 3 or an atom like it attacks. Protons on N, O, S and halogens are free to move, so the names are of the starting forms.", "total_charge": 0, "method": {"search": "A learned potential (OrbMol-v2), with a correction for the solvent that we fitted to DFT, searched at random for the complexes, intermediates and saddles, with protons passing directly or by way of the other molecules. It kept only paths on which the named etchant breaks the named bond, though a water may bind the centre too, and which leave the cluster's other bonds whole. So an attack by another of the molecules, on another bond or on a capping group may be faster. Most of that search ran on a quicker network that we taught to copy the potential, which then refined the lowest. All structures are closed shells, so no path by way of radicals, or of the solid's own electrons and holes, was searched.", "structures_and_vibrations": "B3LYP-D4 in PySCF, in a C-PCM continuum of water with SMD's radii (but at least 2 Å for metals), then converged the lowest candidates, followed each saddle downhill to both its ends by relaxations in short steps, and gave the vibrations, by differences of its forces. Its basis is def2-SVP on H to F, and def2-TZVP on heavier atoms without the main groups' f functions, with diffuse functions on N, chalcogens and halogens. Every structure, vibration and energy here is from DFT or beyond. ", "energies": "Final energies are single points by PySCF, in the def2-TZVPD basis with density fitting, in SMD's continuum of water at 25 °C, with SMD18's radii for Br and I and at least 2 Å for each metal. Elements past Kr have def2's scalar-relativistic core potentials, and there is no other relativity, no spin–orbit coupling and no counterpoise correction. The second continuum is C-PCM, with 1.2 times the van der Waals radii (1.32 Å for H, and at least 2.4 Å for metals) and no surface tensions. The values in a vacuum are on the same structures. There most ions with two or more negative charges don't bind their last electrons, which only the basis holds in. CCSD(T) is a composite estimate of its basis limit in a vacuum, with ωB97M-V's solvation energy added: Hartree–Fock in quadruple zeta, MP2's correlation extrapolated from triple and quadruple zeta (both by PySCF), and Psi4's DLPNO-CCSD(T) less its local MP2 in triple zeta, with its normal cut-offs, but for a tight one on pairs and looser ones on triples. The bases are jun-cc-pV(n+d)Z for H, B to F and Al to Cl, cc-pwCVnZ for the d block, and aug-cc-pwCVnZ less its highest diffuse shell for the heavier p block, with core potentials from Cu on. The d block's outer cores and the heavier p block's d shells are correlated, and other cores are frozen. On 14 small reactions of ours, the local approximation was 0.014 eV (0.6% of their mean size) from canonical CCSD(T) on average, and at most 0.04 eV (3%), and bound every complex a little too weakly.", "charges_and_bond_orders": "Charges, Wiberg's bond orders (both in intrinsic atomic orbitals) and frontier levels are ωB97M-V's in SMD. Atoms are numbered by their lines in that point's own structure, and angles are in degrees.", "free_energies": "A free energy adds to each method's energy the zero-point and thermal terms of a rigid rotor and harmonic oscillator, with Grimme's free-rotor entropy for soft modes, at 1 mol/L. Each state is the lowest arrangement that was found for it, with no symmetry number or entropy of conformers, so values are for one bond. Changes of conformer and of hydrogen bonds, the moves of protons away from an intermediate's centre or within the reactants' and products' complexes, and a metal's uptake of water are all taken to be fast.", "barriers_and_rates": "The barrier is the largest rise in free energy along the path, from the separate reactants, their complex, or any intermediate that is reached before that rise's top. B3LYP-D4, with estimated thermal terms, judges which minima off the path are so reached. But where such a minimum seemed deep enough to raise the barrier, and its way in lay within about 30 kJ/mol of that top, ωB97M-V at 25 °C settles it for all methods. Every method's barrier is along the path that is lowest by ωB97M-V, which needn't be its own lowest. Rates are Eyring's, with no tunnelling or recrossing. The continuum is that of pure water at 25 °C at every temperature, which is a rough stand-in for a hot or concentrated bath, and its own entropy is counted in the energy. Bringing molecules together costs a gas's entropy here, so a barrier from the separate reactants probably grows too fast with temperature, by roughly 15 kJ/mol in 100 K, and these rates give no reliable activation energy."}, "known_errors": "These calculations missed their check against measurements, in every method. On 31 measured rates of molecules in water, ωB97M-V's barriers are 13 kJ/mol (17%) off on average, which is over a hundredfold in rate. It orders 49 of 53 clearly different pairs of molecules' rates rightly, but its differences are about as far off as the measured ones are large. Against 19 etch rates of Si, Ge and their compounds, each taken as one site's barrier, it's 27 kJ/mol (30%) off, and orders only 16 of 21 clear pairs rightly, so it doesn't predict selectivities. Its 22 activation energies are 30 kJ/mol (51%) too low on average. No molecule tested an oxidation, fluoride's attack on Si, or any bond of Si or Ge but Si–O, and nothing tested HfO₂, ZrO₂, a low-k film or any III–V compound but AlN. In our own tests, three new searches in place of the one, with an earlier and less thorough way of following them up, moved 102 barriers by 4 kJ/mol (6%) on average, 13 of them by over 10, and by at most 26. Converging and vibrating the structures again in a triple-zeta basis on every atom moved 21 smaller cases' barriers by 1.2 kJ/mol (1.4%) on average, and by at most 4. The forces leave out the grid's response. Adding it, on a finer grid, moved 34 structures' free energies by 0.3 kJ/mol on average (0.4% of a typical barrier), and by at most 3.", "separate_reactants": {"about": "The zero of every level is the cluster alone at 1 mol/L, and the etchant together with its waters at 7.9 mol/L, which is pure water's 55.3 shared among such clusters, each in the continuum.", "cluster": {"centre": "Si2", "centre's_charge": 1.86, "centre's_neighbours": [{"atoms": "Si2–C5", "group": "CH₂(Si), which leaves", "length_ang": 1.842, "bond_order": 0.78, "charge": -1.14}, {"atoms": "Si2–O1", "group": "OH", "length_ang": 1.65, "bond_order": 0.75, "charge": -0.92, "hydrogen_bonds_accepted": 0, "angle_from_the_leaving_atom": 107}, {"atoms": "Si2–O3", "group": "OH", "length_ang": 1.645, "bond_order": 0.75, "charge": -0.92, "hydrogen_bonds_accepted": 0, "angle_from_the_leaving_atom": 108}, {"atoms": "Si2–O4", "group": "OH", "length_ang": 1.652, "bond_order": 0.75, "charge": -0.91, "hydrogen_bonds_accepted": 0, "angle_from_the_leaving_atom": 115}], "highest_filled_eV": -10.857, "lowest_empty_eV": 0.716}, "etchant_with_its_waters": {"molecules": "7 H₂O", "highest_filled_eV": -11.264}}, "mechanism": "associative: the centre takes a new group, and the bond breaks afterwards", "lowest_path_found": [{"point": "the reactants' complex", "molecules": "Si₂CH₈O₃ + 7 H₂O", "free_energy_at_25_C_kJ_per_mol": {"ωB97M-V": 9.0, "PBE0-D3(BJ)": 1.3, "r²SCAN-D4": 1.0, "LC-ωPBE-D3(BJ)": 9.5, "ωB97M-V in C-PCM": 8.3}, "energy_without_thermal_terms_by_ωB97M-V_kJ_per_mol": -56.9, "centre": "Si2", "centre's_charge": 1.82, "centre's_neighbours": [{"atoms": "Si2–C5", "group": "CH₂(Si), which leaves", "length_ang": 1.846, "bond_order": 0.79, "charge": -1.13}, {"atoms": "Si2–O1", "group": "OH", "length_ang": 1.657, "bond_order": 0.72, "charge": -0.9, "hydrogen_bonds_accepted": 1, "angle_from_the_leaving_atom": 112}, {"atoms": "Si2–O3", "group": "OH", "length_ang": 1.65, "bond_order": 0.74, "charge": -0.91, "hydrogen_bonds_accepted": 1, "angle_from_the_leaving_atom": 109}, {"atoms": "Si2–O4", "group": "OH", "length_ang": 1.641, "bond_order": 0.79, "charge": -0.93, "hydrogen_bonds_accepted": 0, "angle_from_the_leaving_atom": 109}]}, {"point": "saddle 1", "what": "Between the two ends of its descents, Si2–O10 forms.", "unstable_mode_per_cm": "103i", "that_mode_mostly_changes": ["Si2–O10"], "free_energy_at_25_C_kJ_per_mol": {"ωB97M-V": 60.9, "PBE0-D3(BJ)": 66.8, "r²SCAN-D4": 61.2, "LC-ωPBE-D3(BJ)": 67.5, "ωB97M-V in C-PCM": 60.3}, "energy_without_thermal_terms_by_ωB97M-V_kJ_per_mol": -0.9, "note": "By ωB97M-V, with the thermal terms, it lies under a neighbouring minimum, and so is no barrier from that side.", "centre": "Si2", "centre's_charge": 1.81, "centre's_neighbours": [{"atoms": "Si2–C5", "group": "CH₂(Si), which leaves", "length_ang": 1.857, "bond_order": 0.78, "charge": -1.12}, {"atoms": "Si2–O1", "group": "OH", "length_ang": 1.668, "bond_order": 0.7, "charge": -0.88, "hydrogen_bonds_accepted": 1, "angle_from_the_leaving_atom": 119}, {"atoms": "Si2–O3", "group": "OH", "length_ang": 1.674, "bond_order": 0.7, "charge": -0.87, "hydrogen_bonds_accepted": 1, "angle_from_the_leaving_atom": 116}, {"atoms": "Si2–O4", "group": "OH", "length_ang": 1.688, "bond_order": 0.69, "charge": -0.93, "hydrogen_bonds_accepted": 0, "angle_from_the_leaving_atom": 104}, {"atoms": "Si2–O10", "group": "OH₂", "length_ang": 2.379, "bond_order": 0.17, "charge": -0.76, "hydrogen_bonds_accepted": 0, "angle_from_the_leaving_atom": 83}]}, {"point": "intermediate 1", "what": "an adduct", "molecules": "Si₂CH₁₀O₄ + 6 H₂O", "free_energy_at_25_C_kJ_per_mol": {"ωB97M-V": 63.9, "PBE0-D3(BJ)": 64.4, "r²SCAN-D4": 60.4, "LC-ωPBE-D3(BJ)": 65.6, "ωB97M-V in C-PCM": 65.8}, "energy_without_thermal_terms_by_ωB97M-V_kJ_per_mol": -3.6, "centre": "Si2", "centre's_charge": 1.78, "centre's_neighbours": [{"atoms": "Si2–C5", "group": "CH₂(Si), which leaves", "length_ang": 1.87, "bond_order": 0.76, "charge": -1.11}, {"atoms": "Si2–O1", "group": "OH", "length_ang": 1.731, "bond_order": 0.62, "charge": -0.95, "hydrogen_bonds_accepted": 0, "angle_from_the_leaving_atom": 99}, {"atoms": "Si2–O3", "group": "OH", "length_ang": 1.697, "bond_order": 0.67, "charge": -0.85, "hydrogen_bonds_accepted": 2, "angle_from_the_leaving_atom": 118}, {"atoms": "Si2–O4", "group": "OH₂", "length_ang": 2.005, "bond_order": 0.34, "charge": -0.72, "hydrogen_bonds_accepted": 0, "angle_from_the_leaving_atom": 86}, {"atoms": "Si2–O10", "group": "OH", "length_ang": 1.685, "bond_order": 0.69, "charge": -0.87, "hydrogen_bonds_accepted": 1, "angle_from_the_leaving_atom": 122}]}, {"point": "saddle 2", "what": "Between the two ends of its descents, Si2–C5 breaks, H16 moves from O4 to C5 and H26 moves from O13 to O9.", "unstable_mode_per_cm": "260i", "that_mode_mostly_changes": ["C5–H16", "Si2–C5"], "free_energy_at_25_C_kJ_per_mol": {"ωB97M-V": 176.7, "PBE0-D3(BJ)": 166.2, "r²SCAN-D4": 158.5, "LC-ωPBE-D3(BJ)": 185.3, "ωB97M-V in C-PCM": 185.3}, "energy_without_thermal_terms_by_ωB97M-V_kJ_per_mol": 114.9, "centre": "Si2", "centre's_charge": 1.89, "centre's_neighbours": [{"atoms": "Si2–C5", "group": "CH₂(Si), which leaves", "length_ang": 2.826, "bond_order": 0.16, "charge": -1.24}, {"atoms": "Si2–O1", "group": "OH", "length_ang": 1.645, "bond_order": 0.76, "charge": -0.91, "hydrogen_bonds_accepted": 0, "angle_from_the_leaving_atom": 80}, {"atoms": "Si2–O3", "group": "OH", "length_ang": 1.652, "bond_order": 0.72, "charge": -0.88, "hydrogen_bonds_accepted": 1, "angle_from_the_leaving_atom": 84}, {"atoms": "Si2–O4", "group": "OH", "length_ang": 1.668, "bond_order": 0.68, "charge": -0.88, "hydrogen_bonds_accepted": 2, "angle_from_the_leaving_atom": 73}, {"atoms": "Si2–O13", "group": "OH", "length_ang": 1.665, "bond_order": 0.69, "charge": -0.88, "hydrogen_bonds_accepted": 1, "angle_from_the_leaving_atom": 175}], "other_changing_bonds": [{"atoms": "C5–H16", "length_ang": 1.989, "bond_order": 0.08}, {"atoms": "O9–H26", "length_ang": 1.022, "bond_order": 0.66}, {"atoms": "O13–H26", "length_ang": 1.567, "bond_order": 0.17}]}, {"point": "the products' complex", "molecules": "SiH₄O₄ + SiCH₆ + 6 H₂O", "free_energy_at_25_C_kJ_per_mol": {"ωB97M-V": -72.5, "PBE0-D3(BJ)": -68.6, "r²SCAN-D4": -79.4, "LC-ωPBE-D3(BJ)": -68.3, "ωB97M-V in C-PCM": -74.0}, "energy_without_thermal_terms_by_ωB97M-V_kJ_per_mol": -123.5, "centre": "Si2", "centre's_charge": 1.92, "centre's_neighbours": [{"atoms": "Si2–C5", "group": "CH₃(Si), which leaves", "length_ang": 4.28, "bond_order": 0, "charge": -0.88}, {"atoms": "Si2–O1", "group": "OH", "length_ang": 1.625, "bond_order": 0.79, "charge": -0.94, "hydrogen_bonds_accepted": 0}, {"atoms": "Si2–O3", "group": "OH", "length_ang": 1.625, "bond_order": 0.78, "charge": -0.94, "hydrogen_bonds_accepted": 0}, {"atoms": "Si2–O4", "group": "OH", "length_ang": 1.649, "bond_order": 0.71, "charge": -0.9, "hydrogen_bonds_accepted": 1}, {"atoms": "Si2–O7", "group": "OH", "length_ang": 1.649, "bond_order": 0.72, "charge": -0.91, "hydrogen_bonds_accepted": 1}]}], "barrier": {"at_25_C_kJ_per_mol": {"ωB97M-V": 176.7, "PBE0-D3(BJ)": 166.2, "r²SCAN-D4": 158.5, "LC-ωPBE-D3(BJ)": 185.3, "ωB97M-V in C-PCM": 185.3}, "range_over_the_methods_kJ_per_mol": 26.8, "that_range_as_percent_of_ωB97M-V's_barrier": 15, "by_ωB97M-V_it_runs": "from the separate reactants to saddle 2", "its_parts_by_ωB97M-V_kJ_per_mol": {"energy_in_a_vacuum": 100.5, "the_continuum": 14.4, "zero_point_energy": 7.4, "thermal_enthalpy": -5.6, "minus_T_times_entropy": 60.1}, "the_same_rise_by_the_structures'_B3LYP-D4_kJ_per_mol": 182.6}, "rates": [{"celsius": 25, "barrier_by_ωB97M-V_kJ_per_mol": 176.7, "log10_of_the_rate_per_second_in_pure_water": {"ωB97M-V": -18.2, "PBE0-D3(BJ)": -16.3, "r²SCAN-D4": -15.0, "LC-ωPBE-D3(BJ)": -19.7, "ωB97M-V in C-PCM": -19.7}}, {"celsius": 80, "barrier_by_ωB97M-V_kJ_per_mol": 188.1, "log10_of_the_rate_per_second_in_pure_water": {"ωB97M-V": -15.0, "PBE0-D3(BJ)": -13.4, "r²SCAN-D4": -12.3, "LC-ωPBE-D3(BJ)": -16.2, "ωB97M-V in C-PCM": -16.2}}, {"celsius": 160, "barrier_by_ωB97M-V_kJ_per_mol": 205.0, "log10_of_the_rate_per_second_in_pure_water": {"ωB97M-V": -11.8, "PBE0-D3(BJ)": -10.5, "r²SCAN-D4": -9.6, "LC-ωPBE-D3(BJ)": -12.8, "ωB97M-V in C-PCM": -12.8}}], "another_path": {"mechanism": "dissociative: the bond breaks before the new group binds", "points": ["the reactants' complex", {"point": "saddle 3", "what": "Between the two ends of its descents, Si2–C5 breaks, H22 moves from O1 to O7, H24 moves from O7 to O8 and H25 moves from O8 to C5.", "unstable_mode_per_cm": "1296i", "that_mode_mostly_changes": ["O8–H25", "C5–H25"], "free_energy_at_25_C_kJ_per_mol": {"ωB97M-V": 191.1, "PBE0-D3(BJ)": 173.0, "r²SCAN-D4": 160.6, "LC-ωPBE-D3(BJ)": 187.5, "ωB97M-V in C-PCM": 193.7}, "energy_without_thermal_terms_by_ωB97M-V_kJ_per_mol": 134.8, "centre": "Si2", "centre's_charge": 1.84, "centre's_neighbours": [{"atoms": "Si2–C5", "group": "CH₃(Si), which leaves", "length_ang": 1.977, "bond_order": 0.49, "charge": -1.13}, {"atoms": "Si2–O1", "group": "O", "length_ang": 1.585, "bond_order": 0.95, "charge": -1.03, "hydrogen_bonds_accepted": 3, "angle_from_the_leaving_atom": 110}, {"atoms": "Si2–O3", "group": "OH", "length_ang": 1.638, "bond_order": 0.77, "charge": -0.93, "hydrogen_bonds_accepted": 0, "angle_from_the_leaving_atom": 107}, {"atoms": "Si2–O4", "group": "OH", "length_ang": 1.638, "bond_order": 0.77, "charge": -0.94, "hydrogen_bonds_accepted": 0, "angle_from_the_leaving_atom": 103}], "other_changing_bonds": [{"atoms": "C5–H25", "length_ang": 1.377, "bond_order": 0.42}, {"atoms": "O8–H25", "length_ang": 1.287, "bond_order": 0.36}]}, {"point": "intermediate 2", "what": "an intermediate with the bond broken and nothing in its place", "molecules": "SiH₂O₃ + SiCH₆ + 7 H₂O", "free_energy_at_25_C_kJ_per_mol": {"ωB97M-V": 121.5, "PBE0-D3(BJ)": 112.4, "r²SCAN-D4": 99.7, "LC-ωPBE-D3(BJ)": 126.5, "ωB97M-V in C-PCM": 126.6}, "energy_without_thermal_terms_by_ωB97M-V_kJ_per_mol": 63.9, "centre": "Si2", "centre's_charge": 1.85, "centre's_neighbours": [{"atoms": "Si2–C5", "group": "CH₃(Si), which leaves", "length_ang": 4.003, "bond_order": 0, "charge": -0.89}, {"atoms": "Si2–O1", "group": "OH", "length_ang": 1.603, "bond_order": 0.85, "charge": -0.92, "hydrogen_bonds_accepted": 0, "angle_from_the_leaving_atom": 117}, {"atoms": "Si2–O3", "group": "OH", "length_ang": 1.603, "bond_order": 0.85, "charge": -0.91, "hydrogen_bonds_accepted": 0, "angle_from_the_leaving_atom": 65}, {"atoms": "Si2–O4", "group": "O", "length_ang": 1.558, "bond_order": 1.08, "charge": -1.04, "hydrogen_bonds_accepted": 3, "angle_from_the_leaving_atom": 107}]}, {"point": "held point 1", "what": "No lower saddle was found for this part, in which Si2–O10 forms. In its place this is the structure relaxed with Si2–O10 held apart, from which DFT falls to the bonded side when it's let go.", "force_left_on_that_bond_eV_per_ang": 0.02, "free_energy_at_25_C_kJ_per_mol": {"ωB97M-V": 129.6, "PBE0-D3(BJ)": 123.2, "r²SCAN-D4": 110.4, "LC-ωPBE-D3(BJ)": 135.1, "ωB97M-V in C-PCM": 131.8}, "energy_without_thermal_terms_by_ωB97M-V_kJ_per_mol": 80.7, "centre": "Si2", "centre's_charge": 1.84, "centre's_neighbours": [{"atoms": "Si2–C5", "group": "CH₃(Si), which leaves", "length_ang": 3.721, "bond_order": 0, "charge": -0.89}, {"atoms": "Si2–O1", "group": "OH", "length_ang": 1.602, "bond_order": 0.84, "charge": -0.92, "hydrogen_bonds_accepted": 0, "angle_from_the_leaving_atom": 137}, {"atoms": "Si2–O3", "group": "OH", "length_ang": 1.605, "bond_order": 0.83, "charge": -0.93, "hydrogen_bonds_accepted": 0, "angle_from_the_leaving_atom": 71}, {"atoms": "Si2–O4", "group": "O", "length_ang": 1.553, "bond_order": 1.11, "charge": -1.05, "hydrogen_bonds_accepted": 2, "angle_from_the_leaving_atom": 83}, {"atoms": "Si2–O10", "group": "OH₂", "length_ang": 3.369, "bond_order": 0, "charge": -0.8, "hydrogen_bonds_accepted": 1, "angle_from_the_leaving_atom": 134}]}, "the products' complex"], "barrier_at_25_C_kJ_per_mol": {"ωB97M-V": 191.1, "PBE0-D3(BJ)": 173.0, "r²SCAN-D4": 160.6, "LC-ωPBE-D3(BJ)": 187.5, "ωB97M-V in C-PCM": 193.7}}, "a_third_path": {"mechanism": "direct: no adduct of the new group was found to lie on the path", "points": ["the reactants' complex", {"point": "saddle 4", "what": "Between the two ends of its descents, H22 moves from O1 to O7, H24 moves from O7 to O8 and H25 moves from O8 to C5.", "unstable_mode_per_cm": "1270i", "that_mode_mostly_changes": ["O8–H25", "C5–H25"], "free_energy_at_25_C_kJ_per_mol": {"ωB97M-V": 197.0, "PBE0-D3(BJ)": 180.7, "r²SCAN-D4": 169.3, "LC-ωPBE-D3(BJ)": 193.0, "ωB97M-V in C-PCM": 202.5}, "energy_without_thermal_terms_by_ωB97M-V_kJ_per_mol": 143.2, "centre": "Si2", "centre's_charge": 1.85, "centre's_neighbours": [{"atoms": "Si2–C5", "group": "CH₃(Si), which leaves", "length_ang": 1.964, "bond_order": 0.5, "charge": -1.13}, {"atoms": "Si2–O1", "group": "O", "length_ang": 1.578, "bond_order": 0.98, "charge": -1.03, "hydrogen_bonds_accepted": 3, "angle_from_the_leaving_atom": 111}, {"atoms": "Si2–O3", "group": "OH", "length_ang": 1.635, "bond_order": 0.78, "charge": -0.93, "hydrogen_bonds_accepted": 0, "angle_from_the_leaving_atom": 108}, {"atoms": "Si2–O4", "group": "OH", "length_ang": 1.654, "bond_order": 0.71, "charge": -0.89, "hydrogen_bonds_accepted": 1, "angle_from_the_leaving_atom": 103}], "other_changing_bonds": [{"atoms": "C5–H25", "length_ang": 1.366, "bond_order": 0.43}, {"atoms": "O8–H25", "length_ang": 1.3, "bond_order": 0.35}]}, {"point": "intermediate 3", "what": "an intermediate with the bond whole", "molecules": "Si₂CH₈O₃ + 7 H₂O", "free_energy_at_25_C_kJ_per_mol": {"ωB97M-V": 158.5, "PBE0-D3(BJ)": 154.3, "r²SCAN-D4": 142.8, "LC-ωPBE-D3(BJ)": 166.6, "ωB97M-V in C-PCM": 165.1}, "energy_without_thermal_terms_by_ωB97M-V_kJ_per_mol": 106.7, "centre": "Si2", "centre's_charge": 1.88, "centre's_neighbours": [{"atoms": "Si2–C5", "group": "CH₃(Si), which leaves", "length_ang": 2.331, "bond_order": 0.19, "charge": -0.95}, {"atoms": "Si2–O1", "group": "O", "length_ang": 1.554, "bond_order": 1.12, "charge": -1.05, "hydrogen_bonds_accepted": 2, "angle_from_the_leaving_atom": 102}, {"atoms": "Si2–O3", "group": "OH", "length_ang": 1.612, "bond_order": 0.83, "charge": -0.92, "hydrogen_bonds_accepted": 0, "angle_from_the_leaving_atom": 97}, {"atoms": "Si2–O4", "group": "OH", "length_ang": 1.612, "bond_order": 0.82, "charge": -0.92, "hydrogen_bonds_accepted": 1, "angle_from_the_leaving_atom": 97}]}, {"point": "saddle 5", "what": "Between the two ends of its descents, Si2–O9 forms and Si2–C5 breaks.", "unstable_mode_per_cm": "65i", "that_mode_mostly_changes": ["Si2–O9", "Si2–C5"], "free_energy_at_25_C_kJ_per_mol": {"ωB97M-V": 159.9, "PBE0-D3(BJ)": 158.9, "r²SCAN-D4": 145.6, "LC-ωPBE-D3(BJ)": 170.3, "ωB97M-V in C-PCM": 162.6}, "energy_without_thermal_terms_by_ωB97M-V_kJ_per_mol": 110.6, "centre": "Si2", "centre's_charge": 1.88, "centre's_neighbours": [{"atoms": "Si2–C5", "group": "CH₃(Si), which leaves", "length_ang": 2.81, "bond_order": 0.06, "charge": -0.91}, {"atoms": "Si2–O1", "group": "O", "length_ang": 1.544, "bond_order": 1.18, "charge": -1.03, "hydrogen_bonds_accepted": 2, "angle_from_the_leaving_atom": 96}, {"atoms": "Si2–O3", "group": "OH", "length_ang": 1.6, "bond_order": 0.87, "charge": -0.9, "hydrogen_bonds_accepted": 0, "angle_from_the_leaving_atom": 93}, {"atoms": "Si2–O4", "group": "OH", "length_ang": 1.598, "bond_order": 0.86, "charge": -0.91, "hydrogen_bonds_accepted": 1, "angle_from_the_leaving_atom": 89}, {"atoms": "Si2–O9", "group": "OH₂", "length_ang": 3.142, "bond_order": 0.03, "charge": -0.76, "hydrogen_bonds_accepted": 2, "angle_from_the_leaving_atom": 176}]}, "the products' complex"], "barrier_at_25_C_kJ_per_mol": {"ωB97M-V": 197.0, "PBE0-D3(BJ)": 180.7, "r²SCAN-D4": 169.3, "LC-ωPBE-D3(BJ)": 193.0, "ωB97M-V in C-PCM": 202.5}}, "net_reaction": {"about": "That bond's reaction with the neutral reagent, between separate molecules in the continuum with no explicit water, each at 1 mol/L but for water, which is pure. Against eight measured equilibria, ωB97M-V's net reactions are 28 kJ/mol (109%) too favourable for the four in which HF replaces a borate's OH, and 6 (47%) off on average for the rest.", "smiles": "O + O[Si](O)(O)C[SiH3] >> C[SiH3] + O[Si](O)(O)O", "free_energy_at_25_C_kJ_per_mol": {"ωB97M-V": -95.7, "PBE0-D3(BJ)": -90.2, "r²SCAN-D4": -100.4, "LC-ωPBE-D3(BJ)": -89.5, "CCSD(T)": -96.1, "ωB97M-V in C-PCM": -101.7}, "energy_without_thermal_terms_by_ωB97M-V_kJ_per_mol": -82.9}, "other_saddles_or_held_points": {"about": "These are the structures' own B3LYP-D4 energies, with no thermal terms, above the reactants' complex. None is on the paths above.", "list": [{"between": ["the reactants' complex", "an adduct"], "is_a_saddle": true, "energy_kJ_per_mol": 101.5, "changing_bonds_ang": ["O–H 1.26", "O–H 1.02", "O–H 1.17", "O–H 1.54"]}, {"between": ["the reactants' complex", "an adduct"], "is_a_saddle": true, "energy_kJ_per_mol": 115.3, "changing_bonds_ang": ["Si–O 2.26", "O–H 1.06", "O–H 1.43"]}, {"between": ["the products' complex", "an adduct"], "is_a_saddle": true, "energy_kJ_per_mol": 192.1, "changing_bonds_ang": ["Si–C 2.82", "C–H 1.98"]}]}, "starts_in_the_search": 8017, "series": ["Si–CH₂SiH₃, with OH or F on the centre, in which what changes is the number of F groups on the centre", "Si(OH)₃ bound to a bridging C, in which what changes is the group that leaves", "Si(OH)–CH₂SiH₃, with OH or CH₂SiH₃ on the centre, in which what changes is the number of CH₂SiH₃ groups on the centre", "Si(OH)₃ bound to SiH₃ through a bridge, in which what changes is the bridge", "Si(OH)₃–CH₂SiH₃ with each etchant"], "structures_ang": {"the separate cluster": ["O -1.089 -1.054 -1.231", "Si 0.405 -0.538 -0.759", "O 1.176 -1.625 0.206", "O 1.382 -0.367 -2.080", "C 0.154 1.007 0.211", "Si -0.851 0.900 1.792", "H -1.162 -1.797 -1.848", "H 1.518 -2.446 -0.178", "H 1.048 0.132 -2.840", "H -0.332 1.747 -0.449", "H 1.149 1.413 0.467", "H -0.219 -0.029 2.763", "H -0.950 2.239 2.430", "H -2.228 0.418 1.516"], "the reactants' complex": ["O -0.479 -0.644 -1.183", "Si 0.102 0.889 -1.424", "O 0.852 1.418 -0.053", "O -1.199 1.819 -1.790", "C 1.311 0.952 -2.818", "Si 2.904 -0.022 -2.653", "O 0.984 -2.295 0.378", "O 2.551 -0.290 1.292", "O -3.024 1.715 0.261", "O -2.858 -0.999 0.104", "O -0.798 2.059 1.919", "O -1.254 -2.253 2.051", "O -0.612 -0.102 3.608", "H -1.917 -1.882 1.427", "H 0.260 1.683 0.715", "H -1.924 1.869 -1.119", "H 0.794 0.592 -3.726", "H 1.580 2.007 -3.001", "H 3.695 0.064 -3.909", "H 3.742 0.506 -1.546", "H 2.630 -1.457 -2.380", "H 0.085 -1.290 -0.680", "H 1.466 -3.043 -0.006", "H 1.669 -1.667 0.728", "H 3.437 -0.235 0.903", "H -3.902 2.126 0.272", "H -3.171 0.737 0.252", "H -3.496 -1.519 -0.407", "H -2.056 -0.914 -0.471", "H -1.668 1.992 1.469", "H -0.761 1.290 2.542", "H 2.020 0.391 0.812", "H -0.454 -2.378 1.494", "H -0.824 -0.905 3.065", "H 0.313 -0.215 3.873"], "saddle 1": ["O 1.655 1.243 0.450", "Si 1.537 0.756 -1.142", "O 0.100 1.172 -1.892", "O 2.613 1.883 -1.792", "C 2.248 -0.890 -1.622", "Si 3.389 -1.673 -0.360", "O 0.074 -1.729 2.510", "O -0.637 2.203 1.797", "O -1.978 0.038 2.921", "O -0.072 -0.582 -0.010", "O -2.110 -2.148 -1.091", "O -3.448 -0.340 0.512", "O -2.182 1.851 -0.520", "H 2.341 1.914 0.592", "H 0.209 1.862 -2.565", "H 2.936 1.713 -2.688", "H 1.447 -1.609 -1.850", "H 2.838 -0.745 -2.545", "H 4.004 -2.912 -0.909", "H 4.493 -0.744 0.002", "H 2.666 -2.035 0.884", "H -0.670 -1.127 2.771", "H 0.822 -1.463 3.065", "H -1.253 2.244 1.033", "H 0.184 1.842 1.398", "H -1.485 0.835 2.608", "H -2.572 -0.169 2.167", "H -0.680 -1.181 -0.496", "H 0.118 -1.023 0.847", "H -2.331 -1.981 -2.019", "H -2.721 -1.569 -0.575", "H -3.092 0.488 0.101", "H -4.412 -0.242 0.508", "H -2.634 2.535 -1.036", "H -1.395 1.582 -1.055"], "intermediate 1": ["O -0.479 -2.168 2.300", "Si -0.552 -0.931 1.091", "O 0.825 -1.433 0.236", "O -0.533 0.645 -0.147", "C -2.229 -1.331 0.366", "Si -3.646 -0.424 1.182", "O 0.274 2.920 2.488", "O -0.891 0.152 -2.743", "O 2.982 0.309 -0.193", "O -0.349 0.276 2.248", "O 1.009 -1.765 -2.546", "O 1.391 2.578 0.057", "O 3.334 -0.263 -2.837", "H -0.759 -3.048 2.011", "H 1.218 -2.229 0.627", "H -0.682 0.477 -1.122", "H -2.271 -1.107 -0.712", "H -2.424 -2.410 0.485", "H -3.683 -0.692 2.645", "H -4.953 -0.854 0.615", "H -3.536 1.046 0.992", "H -0.027 1.980 2.415", "H -0.539 3.448 2.487", "H -0.195 -0.555 -2.817", "H -0.576 0.881 -3.299", "H 2.251 -0.324 -0.016", "H 2.547 1.185 -0.110", "H 0.196 1.316 -0.088", "H -0.279 -0.092 3.141", "H 1.858 -1.305 -2.743", "H 0.938 -1.717 -1.567", "H 1.045 2.896 0.931", "H 1.277 3.309 -0.569", "H 3.293 -0.012 -1.877", "H 4.160 -0.759 -2.934"], "saddle 2": ["O -1.924 0.289 2.312", "Si -1.207 0.193 0.834", "O -2.147 -0.274 -0.442", "O 0.363 -0.371 0.821", "C -1.290 -2.546 1.525", "Si -1.246 -3.638 0.076", "O 2.439 1.380 1.053", "O 0.634 3.252 1.951", "O -0.088 2.394 -1.904", "O -0.722 0.132 -2.897", "O 1.419 -1.091 -1.712", "O 2.432 2.389 -1.468", "O -1.026 1.798 0.430", "H -2.026 -0.590 2.714", "H -2.358 -1.222 -0.468", "H 0.215 -1.307 1.132", "H -0.585 -2.872 2.314", "H -2.304 -2.525 1.969", "H -1.629 -5.094 0.174", "H 0.109 -3.672 -0.566", "H -2.174 -3.118 -0.988", "H 3.238 1.029 1.475", "H 1.784 0.640 1.035", "H 0.480 3.204 2.907", "H 1.406 2.662 1.781", "H -0.485 2.227 -0.976", "H 0.936 2.399 -1.769", "H 0.071 -0.389 -2.608", "H -1.381 -0.069 -2.198", "H 1.334 -2.057 -1.696", "H 1.123 -0.811 -0.818", "H 2.894 1.782 -2.068", "H 2.529 1.991 -0.563", "H -0.492 2.361 1.056", "H -0.320 1.525 -2.418"], "the products' complex": ["O 1.895 -1.665 -0.541", "Si 0.446 -1.275 0.083", "O 0.541 -1.401 1.701", "O -0.009 0.264 -0.293", "C 1.034 2.249 2.439", "Si 2.409 2.207 1.174", "O -0.648 -2.328 -0.562", "O -0.853 -1.950 -3.324", "O 0.136 0.559 -2.997", "O -3.201 -1.780 0.129", "O -2.443 0.774 0.895", "O -1.565 -0.542 3.153", "O 2.788 0.005 -2.459", "H 1.382 1.839 3.401", "H -2.005 -0.002 2.456", "H -0.024 0.493 -1.257", "H 0.698 3.285 2.608", "H 0.174 1.654 2.099", "H 1.967 2.743 -0.140", "H 2.930 0.833 0.967", "H 3.551 3.049 1.630", "H -0.779 -2.199 -2.373", "H -1.598 -2.198 -0.293", "H 1.911 0.335 -2.763", "H -0.252 -2.552 -3.789", "H -0.261 -0.309 -3.271", "H -0.295 1.244 -3.529", "H -3.492 -2.258 0.921", "H -3.105 -0.843 0.416", "H -2.836 1.652 0.780", "H -1.581 0.782 0.416", "H -2.196 -1.248 3.361", "H -0.236 -1.133 2.261", "H 2.287 -1.062 -1.229", "H 3.228 0.777 -2.072"], "saddle 3": ["O -1.032 0.120 0.083", "Si 0.041 1.287 0.051", "O 0.941 1.502 1.403", "O -0.549 2.786 -0.241", "C 1.293 1.005 -1.452", "Si 2.609 0.263 -2.624", "O -0.379 -2.450 0.006", "O 1.937 -1.239 -0.179", "O -2.523 2.857 -2.101", "O -3.151 0.280 -1.495", "O 1.960 -0.805 2.457", "O -0.228 -2.331 2.870", "O -2.089 -0.413 2.471", "H -0.976 -1.675 2.842", "H 1.319 0.715 1.861", "H -1.268 2.870 -0.921", "H 0.485 1.088 -2.203", "H 1.773 1.992 -1.322", "H 3.909 0.165 -1.925", "H 2.169 -1.064 -3.105", "H 2.725 1.197 -3.768", "H -0.726 -1.511 0.005", "H -0.365 -2.683 0.956", "H 1.116 -1.830 -0.176", "H 1.589 -0.128 -0.728", "H -2.856 1.932 -1.960", "H -3.261 3.435 -1.854", "H -3.022 -0.343 -2.226", "H -2.346 0.170 -0.907", "H 1.223 -1.406 2.746", "H 2.665 -0.875 3.118", "H 2.145 -1.105 0.785", "H -0.389 -2.894 3.642", "H -1.746 -0.179 1.559", "H -2.992 -0.732 2.331"], "intermediate 2": ["O 2.170 1.796 0.049", "Si 1.171 0.891 0.917", "O 2.010 0.045 1.988", "O -0.326 1.274 1.121", "C 1.273 -3.054 0.252", "Si 1.491 -1.633 -0.911", "O -0.305 1.248 -3.195", "O -1.957 0.538 -1.016", "O -1.699 -0.802 2.344", "O 0.905 3.274 -1.686", "O -2.270 -2.016 -0.122", "O -1.020 3.777 0.244", "O 0.618 -1.571 3.504", "H 1.742 2.399 -0.649", "H -0.287 -1.415 3.118", "H -1.409 0.845 -0.258", "H 1.630 -3.977 -0.235", "H 0.212 -3.182 0.514", "H 0.849 -0.391 -0.271", "H 2.893 -1.237 -1.155", "H 0.725 -1.722 -2.173", "H -0.770 1.521 -4.003", "H 0.298 0.543 -3.481", "H -1.413 0.735 -1.808", "H 1.855 -2.894 1.172", "H -3.197 -2.269 -0.248", "H -1.290 0.008 1.954", "H 0.166 3.576 -1.105", "H 0.494 2.611 -2.286", "H -1.946 -1.334 1.553", "H -0.845 2.878 0.621", "H -2.185 -1.130 -0.561", "H -1.935 3.743 -0.073", "H 1.516 -0.588 2.606", "H 0.836 -2.490 3.280"], "held point 1": ["O 1.895 -1.237 -0.436", "Si 0.366 -0.988 -0.024", "O -0.432 -0.104 -1.099", "O -0.075 -1.125 1.458", "C -2.934 -2.580 -0.674", "Si -1.344 -3.227 -1.369", "O -2.534 -0.245 2.119", "O 3.677 2.156 -0.701", "O -2.465 1.234 -0.217", "O 1.356 2.094 0.912", "O -0.976 3.422 0.497", "O 3.007 0.083 -2.388", "O 1.330 0.440 3.146", "H 2.287 -0.771 -1.243", "H -2.627 0.763 0.637", "H 3.819 3.040 -1.077", "H -3.027 -1.497 -0.839", "H -2.995 -2.785 0.406", "H -1.076 -2.860 -2.774", "H -1.125 -4.672 -1.137", "H -0.170 -2.621 -0.590", "H -3.142 -0.997 2.051", "H -1.636 -0.624 1.915", "H 4.506 1.949 -0.238", "H -3.776 -3.086 -1.173", "H -2.010 2.075 0.038", "H -1.261 0.408 -0.795", "H -0.093 2.990 0.618", "H 1.493 1.565 1.730", "H -0.851 4.059 -0.223", "H 3.269 0.892 -1.886", "H 2.199 2.093 0.414", "H 2.370 0.389 -3.053", "H 2.151 -0.011 3.392", "H 0.825 -0.220 2.601"], "saddle 4": ["O -1.147 0.190 0.152", "Si -0.029 1.303 0.108", "O 0.922 1.482 1.426", "O -0.697 2.790 -0.171", "C 1.148 1.057 -1.445", "Si 2.363 0.300 -2.721", "O -0.540 -2.410 0.044", "O 1.790 -1.242 -0.266", "O -2.638 2.760 -2.286", "O -3.024 0.039 -1.731", "O 1.970 -0.841 2.374", "O -0.234 -2.308 2.889", "O -2.103 -0.376 2.581", "H -0.976 -1.644 2.898", "H 1.327 0.686 1.850", "H -0.136 3.578 -0.102", "H 0.313 1.202 -2.156", "H 1.684 2.013 -1.302", "H 3.695 0.133 -2.104", "H 1.835 -0.992 -3.206", "H 2.439 1.269 -3.837", "H -0.876 -1.470 0.063", "H -0.475 -2.644 0.992", "H 0.958 -1.813 -0.224", "H 1.444 -0.101 -0.783", "H -2.844 1.802 -2.193", "H -1.971 2.907 -1.587", "H -2.683 -0.556 -2.416", "H -2.310 0.063 -1.031", "H 1.232 -1.423 2.696", "H 2.701 -0.923 3.005", "H 2.057 -1.127 0.686", "H -0.370 -2.879 3.660", "H -1.808 -0.133 1.656", "H -3.014 -0.691 2.485"], "intermediate 3": ["O -0.040 -1.444 -0.406", "Si 0.249 -0.051 -1.031", "O -0.366 0.319 -2.475", "O 0.473 1.244 -0.098", "C 2.462 -0.274 -1.724", "Si 4.294 -0.430 -2.216", "O -2.261 2.129 -2.228", "O 2.599 0.467 1.957", "O -3.257 1.122 0.130", "O -2.517 -1.480 0.658", "O -1.146 1.640 1.877", "O 0.989 -1.796 2.096", "O -1.462 -0.828 3.108", "H 0.649 -1.733 1.167", "H -1.053 1.057 -2.481", "H -0.117 1.376 0.725", "H 1.954 -1.053 -2.313", "H 2.203 0.757 -2.012", "H 4.418 -0.205 -3.674", "H 5.070 0.588 -1.472", "H 4.763 -1.789 -1.864", "H -2.925 2.079 -2.933", "H -2.715 1.788 -1.417", "H 2.062 -0.355 2.064", "H 2.485 -0.459 -0.639", "H -4.185 1.291 0.354", "H -3.121 0.151 0.258", "H -3.031 -2.261 0.405", "H -1.626 -1.575 0.221", "H -1.978 1.619 1.350", "H -1.207 0.831 2.437", "H 2.098 0.975 1.298", "H 0.213 -1.527 2.631", "H -1.988 -1.171 2.346", "H -1.990 -1.000 3.902"], "saddle 5": ["O -0.190 -0.976 -0.319", "Si 0.236 0.483 -0.585", "O -0.123 1.248 -1.945", "O 0.871 1.430 0.535", "C 2.833 -0.128 -1.469", "Si 4.620 -0.464 -1.945", "O -2.501 0.409 -2.632", "O 1.787 -0.152 2.880", "O -2.737 1.154 0.178", "O -2.172 -1.226 1.502", "O -0.940 2.283 2.111", "O -1.818 -2.217 -2.111", "O -0.935 -0.012 3.610", "H -1.291 -2.642 -2.804", "H -0.976 0.928 -2.389", "H 0.203 1.847 1.210", "H 2.173 -0.645 -2.182", "H 2.671 0.961 -1.509", "H 5.540 0.221 -1.002", "H 4.894 -1.923 -1.905", "H 4.887 0.034 -3.319", "H -2.386 -0.571 -2.578", "H -2.823 0.659 -1.740", "H 0.869 -0.164 3.224", "H 2.677 -0.513 -0.449", "H -3.595 1.594 0.283", "H -2.813 0.305 0.670", "H -2.625 -2.082 1.487", "H -1.422 -1.295 0.857", "H -1.700 2.088 1.521", "H -0.972 1.558 2.783", "H 1.711 0.372 2.063", "H -1.157 -1.848 -1.471", "H -1.450 -0.555 2.962", "H -1.342 -0.162 4.476"]}, "run_times": ["search by a learned potential (OrbMol-v2) plus a model of solvation (35 atoms): 873 s on 32 vCPUs (AMD EPYC).", "convergence of saddles, with the descents to their ends, by B3LYP-D4 in C-PCM water, in PySCF, 11 runs (35 atoms): 134 to 1,464 s each on 16 vCPUs (AMD EPYC).", "relaxation of the lowest candidates by B3LYP-D4 in C-PCM water, in PySCF, 6 runs (35 atoms): 78 to 697 s each on 16 vCPUs (AMD EPYC, Intel Xeon).", "vibrations by B3LYP-D4 in C-PCM water, in PySCF, 11 runs (35 atoms): 813 to 1,938 s each on 32 vCPUs (AMD EPYC, Intel Xeon).", "def2-TZVPD single points in PySCF, in four functionals in SMD water, and in ωB97M-V also in C-PCM and a vacuum, 12 runs (35 atoms): 875 to 1,651 s each on 8 vCPUs (AMD EPYC, Intel Xeon).", "search by a learned potential (OrbMol-v2) plus a model of solvation, 2 runs (14 to 21 atoms): 36 to 900 s each on 16 vCPUs (AMD EPYC).", "relaxation of the lowest candidates by B3LYP-D4 in C-PCM water, in PySCF, 5 runs (3 to 21 atoms): 17 to 429 s each on 4 vCPUs (AMD EPYC, Intel Xeon).", "vibrations by B3LYP-D4 in C-PCM water, in PySCF, 4 runs (3 to 14 atoms): 7 to 440 s each on 4 vCPUs (AMD EPYC, Intel Xeon).", "vibrations by B3LYP-D4 in C-PCM water, in PySCF (21 atoms): 243 s on 16 vCPUs (AMD EPYC).", "search by a learned potential (OrbMol-v2) plus a model of solvation, 3 runs (3 to 9 atoms): 10 to 208 s each on 4 vCPUs (AMD EPYC, Intel Xeon).", "def2-TZVPD single points in PySCF, in four functionals in SMD water, and in ωB97M-V also in C-PCM and a vacuum, 5 runs (3 to 21 atoms): 18 to 243 s each on 4 vCPUs (AMD EPYC, Intel Xeon)."]}